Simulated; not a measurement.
{"formula": "Mn4Pd4Pt5", "space_group": "I4/m", "property": "electric field gradients and quadrupole couplings", "method": {"name": "r²SCAN", "program": "our DFT code", "known_error": "These runs use our DFT code's usual PAW data, as the ground state did."}, "notes": ["The gradients are for atoms at rest. Vzz is the tensor's principal value of largest size. A coupling is the size of eQVzz/h, for the isotope's tabulated quadrupole moment Q (Stone, IAEA, INDC(NDS)-0833, 2021). A site's number counts its element's sites in the structure's order.", "Spin–orbit coupling is left out, which can move the gradients at and beside Pt. In our tests it moved some heavy elements' by next to nothing, and Bi's in Bi₂Se₃ by over half.", "The gradients are those of the magnetic state, whose order, uneven filling of the orbitals or slight distortion can give a site a gradient or an asymmetry that the structure's symmetry forbids. Where it makes a site's atoms differ, the largest is given. An NQR line leaves out the hyperfine field of that order, which would split it.", "The remaining notes are on the crystal's structure and ground state.", "r²SCAN can give a metal moments that are too large, or that the real one lacks, and can choose the wrong order."], "caution": "Some of these results are doubtful; see the notes after them.", "structure": {"cell": {"a": 9.952, "c": 3.912}, "sites": [["Mn", "8h", 0.1461, 0.2306, 0], ["Pd", "8h", 0.0828, 0.6161, 0], ["Pt", "2a", 0, 0, 0], ["Pt", "8h", 0.3063, 0.4508, 0]], "relaxed_in": "r²SCAN", "starting_structure": "a calculated one from the Alexandria database"}, "values": {"sites": {"Mn": {"Vzz_1e21_V_per_m2": -1.72, "asymmetry": 0.13, "isotope": "55Mn", "quadrupole_coupling_size_MHz": 13.7, "highest_NQR_line_MHz": 4.1}, "Pd": {"Vzz_1e21_V_per_m2": 2.36, "asymmetry": 0.88, "isotope": "105Pd", "quadrupole_coupling_size_MHz": 37.7, "highest_NQR_line_MHz": 10.2}, "Pt1": {"Vzz_1e21_V_per_m2": -3.01, "asymmetry": 0.0, "Vzz_axis": "along c"}, "Pt2": {"Vzz_1e21_V_per_m2": -5.06, "asymmetry": 0.15, "Vzz_axis": "at right angles to c"}}}, "ground_state": {"method": "r²SCAN", "program": "our DFT code", "energy_above_hull_meV_per_atom": 19, "magnetic_order": "antiferromagnetic"}, "notes_on_the_results": {"notes": ["At Pt1, a coarser mesh of k-points changes the gradient by 13%.", "By Löwdin's projections in our DFT code, Pt1's d orbitals hold 9.04 electrons, and dxy + dx²−y² − (dxz + dyz)/2 − dz² is +0.08, with z along the axis of Vzz; Pt2's d orbitals hold 9.12 electrons, and dxy + dx²−y² − (dxz + dyz)/2 − dz² is +0.06, with z along the axis of Vzz. These counts move charge from anions to cations, so they compare only between sites with like neighbours, and to about 0.03 electron. A positive imbalance makes Vzz more positive, but uneven p orbitals, which aren't counted, often outweigh it.", "The gradient at Pd, Pt1 and Pt2 is what is left of large parts that cancel. In our repeats of gradients over 0.3 × 10²¹ V/m² that passed our other checks, our DFT code's and VASP's sizes differed by over a quarter at 3 of 36 sites of Pd.", "At Mn and Pd, a coarser mesh of k-points may change the gradient by up to a quarter, or by 0.04 × 10²¹ V/m² where it is small.", "We haven't compared a gradient at Pt1 and Pt2 with measurement, so the known error doesn't cover it.", "Where the asymmetry is near 1, Vzz's sign and axis say little."]}, "run_times": {"this_property": ["Our DFT code, r²SCAN single point with electric field gradients (26 atoms, 252 k-points, spin-polarised): 1.9 min on 16 vCPUs (Intel Xeon).", "Our DFT code, r²SCAN single point with electric field gradients on a coarser k-mesh as a check (26 atoms, 126 k-points, spin-polarised): 30 s on 16 vCPUs (Intel Xeon).", "Our DFT code, r²SCAN single point (26 atoms, 224 k-points, spin-polarised): 2.9 min on 16 vCPUs (Intel Xeon).", "Together these used 85 vCPU-minutes."]}}